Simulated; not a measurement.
{"formula": "Y2MgIn9", "space_group": "P4/mmm", "property": "electric field gradients and quadrupole couplings", "method": {"name": "r²SCAN", "program": "dft", "known_error": "In our tests on 74 crystals, 83 quadrupole couplings of various elements lay typically 10% from the measured ones, and within 25% four times in five, though small ones can be far off."}, "notes": ["The gradients are for atoms at rest. Vzz is the tensor's principal value of largest size. A coupling is the size of eQVzz/h, for the isotope's tabulated quadrupole moment Q (Stone, IAEA, INDC(NDS)-0833, 2021). A site's number counts its element's sites in the structure's order.", "Spin–orbit coupling is left out, which can move the gradients at and beside In. In our tests it moved some heavy elements' by next to nothing, and Bi's in Bi₂Se₃ by over half."], "caution": "Some of these results are doubtful; see the notes after them.", "structure": {"cell": {"a": 4.603, "c": 13.843}, "sites": [["Y", "2g", 0, 0, 0.3338], ["Mg", "1a", 0, 0, 0], ["In", "1c", 0.5, 0.5, 0], ["In", "2e", 0, 0.5, 0.5], ["In", "2h", 0.5, 0.5, 0.3343], ["In", "4i", 0, 0.5, 0.1612]], "relaxed_in": "r²SCAN", "starting_structure": "a calculated one from the Alexandria database"}, "values": {"sites": {"Y": {"Vzz_1e21_V_per_m2": 0.29, "asymmetry": 0.0}, "Mg": {"Vzz_1e21_V_per_m2": 0.19, "asymmetry": 0.0, "isotope": "25Mg", "quadrupole_coupling_size_MHz": 0.936, "highest_NQR_line_MHz": 0.281}, "In1": {"Vzz_1e21_V_per_m2": 0.79, "asymmetry": 0.0, "Vzz_axis": "along c", "isotope": "115In", "quadrupole_coupling_size_MHz": 14.7, "highest_NQR_line_MHz": 2.45}, "In2": {"Vzz_1e21_V_per_m2": 11.2, "asymmetry": 0.04, "Vzz_axis": "at right angles to c", "isotope": "115In", "quadrupole_coupling_size_MHz": 209, "highest_NQR_line_MHz": 34.8}, "In3": {"Vzz_1e21_V_per_m2": 12.0, "asymmetry": 0.0, "Vzz_axis": "along c", "isotope": "115In", "quadrupole_coupling_size_MHz": 224, "highest_NQR_line_MHz": 37.3}, "In4": {"Vzz_1e21_V_per_m2": 7.47, "asymmetry": 0.04, "Vzz_axis": "at right angles to c", "isotope": "115In", "quadrupole_coupling_size_MHz": 140, "highest_NQR_line_MHz": 23.3}}}, "ground_state": {"method": "r²SCAN", "program": "dft", "energy_above_hull_meV_per_atom": 26, "magnetic_order": "none"}, "notes_on_the_results": {"notes": ["At In1, a coarser mesh of k-points changes the gradient by 6%.", "At In3, a coarser mesh of k-points changes the gradient by 5%.", "By Löwdin's projections, In2's p orbital along the axis of Vzz holds 0.57 electrons, and the two across it 0.74 each on average; In3's p orbital along the axis of Vzz holds 0.54 electrons, and the two across it 0.73 each on average; In4's p orbital along the axis of Vzz holds 0.58 electrons, and the two across it 0.75 each on average. These counts move charge from anions to cations, so they compare only between sites with like neighbours, and to about 0.03 electron. In our tests an imbalance of under 0.2 electron followed the gradient poorly.", "At Y and Mg, a coarser mesh of k-points may change the gradient by up to a quarter, or by 0.04 × 10²¹ V/m² where it is small."]}, "run_times": {"this_property": ["r²SCAN single point with electric field gradients (12 atoms, 726 k-points): 13 s on 16 vCPUs (AMD EPYC).", "r²SCAN single point with electric field gradients (12 atoms, 324 k-points): 21 s on 4 vCPUs (AMD EPYC).", "r²SCAN single point (12 atoms, 324 k-points): 31 s on 4 vCPUs (AMD EPYC).", "Together these used 6.9 vCPU-minutes."]}}